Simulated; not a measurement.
{"formula": "Si3C", "space_group": "P-4m2", "property": "electric field gradients and quadrupole couplings", "method": {"name": "r²SCAN", "program": "dft", "known_error": "In our tests on 74 crystals, 83 quadrupole couplings of various elements lay typically 10% from the measured ones, and within 25% four times in five, though small ones can be far off."}, "notes": ["The gradients are for atoms at rest. Vzz is the tensor's principal value of largest size. A site's number counts its element's sites in the structure's order."], "caution": "Some of these results are doubtful; see the notes after them.", "structure": {"cell": {"a": 3.429, "c": 5}, "sites": [["Si", "1a", 0, 0, 0], ["Si", "2g", 0, 0.5, 0.297], ["C", "1c", 0.5, 0.5, 0.5]], "relaxed_in": "r²SCAN", "starting_structure": "an ordered model of a disordered alloy, made by putting other elements into a structure from the Materials Project or the Crystallography Open Database and relaxing it with the learned potential PET-OMat"}, "values": {"sites": {"Si1": {"Vzz_1e21_V_per_m2": 0.06, "asymmetry": 0.0}, "Si2": {"Vzz_1e21_V_per_m2": -2.91, "asymmetry": 0.29}, "C": {"Vzz_1e21_V_per_m2": -1.05, "asymmetry": 0.0, "Vzz_axis": "along c"}}}, "ground_state": {"method": "r²SCAN", "program": "dft", "energy_above_hull_meV_per_atom": 412, "magnetic_order": "none"}, "notes_on_the_results": {"notes": ["By Löwdin's projections, C's p orbital along the axis of Vzz holds 1.24 electrons, and the two across it 1.18 each on average. These counts move charge from anions to cations, so they compare only between sites with like neighbours, and to about 0.03 electron. In our tests an imbalance of under 0.2 electron followed the gradient poorly.", "At Si1 and Si2, a coarser mesh of k-points may change the gradient by up to a quarter, or by 0.04 × 10²¹ V/m² where it is small."]}, "run_times": {"this_property": ["r²SCAN single point with electric field gradients (4 atoms, 16,928 k-points): 12 s on 16 vCPUs (AMD EPYC).", "r²SCAN single point with electric field gradients (4 atoms, 6,358 k-points): 11 s on 4 vCPUs (AMD EPYC).", "r²SCAN single point (4 atoms, 3,528 k-points): 12 s on 4 vCPUs (AMD EPYC).", "Together these used 4.7 vCPU-minutes."]}}